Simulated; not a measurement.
{"formula": "La2Pd12P7", "space_group": "P-3", "property": "plasma frequency and Fermi velocity", "method": {"name": "r²SCAN", "program": "The DFT code and BoltzTraP2 26.3.1", "known_error": "In our tests on 28 metals, its plasma frequencies missed the measured ones by 13% in the median and were mostly too high, most of all in the magnets Fe and FeSn, at 1.7 and 2.6 times the measured."}, "notes": ["BoltzTraP2 interpolated the bands from 2663 irreducible k-points. The sums over the Fermi surface are at 300 K, without spin–orbit coupling. The plasma frequency is Drude's, unscreened. All electrons are taken to have one mean free path λ, which isn't calculated. Correlations that make electrons heavier are left out."], "values": {"plasma_frequency_eV": 2.77, "rms_fermi_velocity_1e5_m_per_s": 3.2, "resistivity_times_mean_free_path_1e-16_ohm_m2": 22.4, "lowest_plasma_frequency_eV": 2.22, "highest_plasma_frequency_eV": 3.63, "resistivity_times_mean_free_path_along_best_axis_1e-16_ohm_m2": 13.4, "resistivity_times_mean_free_path_along_worst_axis_1e-16_ohm_m2": 33.6}, "structure": {"cell": {"a": 9.734, "c": 4.113}, "sites": [["La", "2d", "1/3", "2/3", 0.2497], ["Pd", "6g", 0.0588, 0.4347, 0.7506], ["Pd", "6g", 0.1024, 0.2451, 0.2649], ["P", "1a", 0, 0, 0], ["P", "6g", 0.1117, 0.703, 0.7473]], "relaxed_in": "r²SCAN", "starting_structure": "a calculated one from the Alexandria database"}, "ground_state": {"method": "r²SCAN", "program": "dft", "energy_above_hull_meV_per_atom": 21, "magnetic_order": "none"}, "notes_on_the_results": {"notes": ["The plasma frequency is 2.22 eV in the ab plane and 3.63 along c, with a root mean square of 2.77. On their own k-mesh, these sums have 0.46 states per eV and atom at the Fermi level.", "The resistivity times λ is 33.6 × 10⁻¹⁶ Ω m² in the ab plane and 13.4 along c, with a harmonic mean of 22.4."]}, "run_times": {"this_property": ["r²SCAN single point with band energies, 13 runs (21 atoms, 160 k-points): from 20 s (bands at 50 k-points) to 1.9 min (bands at 320 k-points) on 16 vCPUs, summing to 14 min.", "BoltzTraP2, band interpolation and Boltzmann transport, 5 runs (21 atoms): from 2 s (8 bands, 50 irreducible k-points) to 56 s (9 bands, 2,663 irreducible k-points) on 4 vCPUs (AMD EPYC), summing to 68 s.", "Together these used 3.9 vCPU-hours."]}}